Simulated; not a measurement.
{"formula": "BaNi4Sb12", "space_group": "Im-3", "property": "optical response and colour of a metal", "method": {"name": "r²SCAN", "program": "dft", "known_error": "In our tests on 21 metals, its reflectance near 633 nm missed the measured one by 4 percentage points in the median, but by 19 to 28 in copper, TiN and AuAl₂, and in an earlier test by 38 in VN."}, "notes": ["The spectrum is that of independent particles, without local fields or spin–orbit coupling. The free electrons' damping isn't calculated, but taken as 0.1 eV. The transitions between bands are smeared by 0.1 eV, and their lifetimes, which would smooth peaks and dips, are left out.", "A reflectance is a flat surface's at normal incidence, and the colour is that of its mirror reflection in daylight. They and ε are means over polarisations. The film is free-standing and has that mean ε, and the sunlight is AM1.5G. The sphere is far smaller than the wavelength, and a value for a range is a mean over photon energy. The dip is the lowest clear local minimum from 390 to 750 nm, and its place is only rough.", "The lowest plasmon is taken as the first energy at which ε₁ rises through zero with an ε₂ under 2, or under 5 if that zero is sharp. The strongest peak of energy loss can lie far higher. Over 8 eV ε₁ often grazes zero, so the plasmon can be many eV wide, and another zero could have counted. Its energy hasn't been tested against measurement."], "structure": {"cell": {"a": 9.315}, "sites": [["Ba", "2a", 0, 0, 0], ["Ni", "8c", 0.25, 0.25, 0.25], ["Sb", "24g", 0, 0.1626, 0.3423]], "relaxed_in": "r²SCAN", "starting_structure": "a calculated one from the Alexandria database"}, "values": {"unscreened_plasma_energy_of_free_electrons_eV": 3.9, "lowest_plasmon_eV": 14.8, "interband_onset_eV": null, "reflectance_percent": {"450 nm": 56, "550 nm": 58, "633 nm": 56, "650 nm": 57}, "permittivity_at_633_nm": {"ε1": 0.64, "ε2": 24}, "dip_in_reflectance": {"wavelength_nm": 470, "reflectance_percent": 56}, "interband_ε2": {"0.5 eV": 66, "0.75 eV": 36, "1 eV": 27, "1.25 eV": 36, "1.5 eV": 30, "2 eV": 24, "3 eV": 21, "5 eV": 6.6}, "colour_CIELAB": {"L*": 81, "a*": -1, "b*": 1, "C*": 1}, "sunlight_absorbed_by_an_opaque_piece_percent": 39, "daylight_through_a_10_nm_film_percent": 18, "absorption_of_a_small_sphere_in_water_um2_per_um3": {"400 to 700 nm": 11, "700 to 1350 nm": 4.5}, "mean_interband_ε2_from_800_to_2500_nm": 36}, "ground_state": {"method": "r²SCAN", "program": "dft", "energy_above_hull_meV_per_atom": 52, "magnetic_order": "none"}, "notes_on_the_results": {"notes": ["The mean ε₁ first rises through zero at 1.05 eV, but with an ε₂ of 28 that is too damped to count as a plasmon. The lowest zero that is sharp, or has little loss, is the plasmon at 14.80 eV.", "Up to 8 eV, the mean ε₂ of the transitions between bands has a local peak of 37 at 1.3 eV. It is already over 1 at 0.3 eV, the lowest energy that is looked at, so no onset is given. A clear window, in which it stays under 1 just above the plasmon, is looked for only where the plasmon lies under 5 eV.", "The absorption of a small sphere of it in water has no strong, clear peak between 0.5 and 5 eV, but rises to 74 μm² per μm³ by 5 eV. The sphere's plasmon needs ε₁ near −3.5 and a small ε₂."]}, "run_times": {"this_property": ["r²SCAN single point with independent-particle optics (17 atoms, 6×6×6 k-mesh, 272 bands, k·p interpolation between the k-points): 2.8 min on 4 vCPUs (Intel Xeon)."]}}